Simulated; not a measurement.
{"formula": "NaAsS2", "space_group": "P2_1/c", "property": "relaxed structure and ground state", "method": {"name": "r²SCAN", "program": "dft", "in_general": "The crystal is relaxed with density functional theory in a plane-wave PAW code, using r²SCAN, a meta-GGA functional, with spin. DFT starts from a learned potential's guess (PET-MAD or PET-OMat) where that lies near the starting structure, and from the starting structure too where the guess goes far. A few collinear magnetic orders are tried wherever a moment survives, and the relaxation keeps the starting symmetry unless such an order lowers it. All this is at 0 K, for perfectly ordered crystals, without zero-point energy, spin–orbit coupling, a Hubbard U or long-range dispersion forces."}, "structure": {"cell": {"a": 5.855, "b": 11.526, "c": 5.608, "beta": 90.65}, "sites": [["Na", "4e", -0.0013, 0.1248, 0.2631], ["As", "4e", 0.4423, 0.1444, 0.7499], ["S", "4e", 0.0725, 0.1258, 0.7644], ["S", "4e", 0.4942, 0.6606, 0.1605]], "relaxed_in": "r²SCAN", "starting_structure": "a measured one from the Crystallography Open Database", "before_relaxation": {"space_group": "P2_1/c", "cell": {"a": 5.859, "b": 11.291, "c": 5.569, "beta": 92.95}, "sites": [["Na", "4e", 0.0095, 0.1246, 0.2687], ["As", "4e", 0.4606, 0.1416, 0.7779], ["S", "4e", 0.0922, 0.1242, 0.7753], ["S", "4e", 0.4768, 0.6607, 0.1303]]}}, "values": {"volume_Å3_per_atom": 23.65, "density_g_per_cm3": 2.84, "formation_energy_eV_per_atom": -0.716, "cohesive_energy_eV_per_atom": 3.18, "band_gap_eV": 1.55, "least_direct_gap_eV": 1.55, "magnetic_order": "none"}, "measured": ["Measured at an unlisted temperature: a = 5.859 Å, b = 11.291 Å, c = 5.569 Å and β = 92.95° (Palazzi and Jaulmes, Acta Crystallographica B 33, 908, 1977; COD 2107325). The relaxed volume is 2.9% larger. In the measured cell, the relaxed fractional coordinates put every atom within 0.20 Å of its measured place."], "notes_on_the_results": {"notes": ["Relaxed NaAsS₂: space group P2_1/c, 16 atoms in the primitive cell, 23.65 Å³ per atom, 2.84 g/cm³", "Neighbours: Na has 6 S at 2.83 to 3.02 Å [NaS₆ octahedron, angles 74 to 108°]. As has 3 S (1 at 2.18, 1 at 2.33 and 1 at 2.34 Å) [AsS₃ trigonal pyramid]. S1 has 1 As at 2.18 Å and 4 Na at 2.83 to 2.92 Å. S2 has 2 As at 2.33 and 2.34 Å (105° apart) and 2 Na at 2.95 and 3.02 Å. The shortest Na–Na distance is 3.92 Å.", "DFT ends in this structure both from the starting structure and from a learned potential's guess.", "Formation energy: −0.716 eV per atom, from bcc Na (space group Im-3m), black As (space group Cmce, not its usual form) and orthorhombic S₈ (space group Fddd).", "Magnetism: no moments survive from a start with parallel spins.", "Band gap (r²SCAN): 1.55 eV, direct, at the zone-boundary point k = (0.5, 0, 0). Here k is in the reciprocal axes of the conventional cell."]}, "run_times": {"this_calculation": ["r²SCAN single point, 2 runs (16 atoms, 24 k-points, spin-polarised): 26 to 28 s each on 4 vCPUs (Intel Xeon).", "r²SCAN single point (16 atoms, 100 k-points): 10 s on 16 vCPUs (Intel Xeon).", "r²SCAN relaxation (16 atoms, 24 k-points, 8 steps): 12 s on 16 vCPUs (Intel Xeon).", "r²SCAN relaxation (16 atoms, 16 k-points, 6 steps): 23 s on 4 vCPUs (Intel Xeon).", "r²SCAN single point with band energies (16 atoms, 24 k-points, bands at 77 k-points): 18 s on 16 vCPUs (Intel Xeon).", "r²SCAN single point with band energies (16 atoms, 24 k-points, bands at 5 k-points): 13 s on 4 vCPUs (Intel Xeon).", "Together these used 17 vCPU-minutes."]}}